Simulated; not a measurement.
{"formula": "Mo2N", "space_group": "Pmm2", "property": "band gap", "method": {"name": "HSE06, without phonons or spin–orbit coupling", "program": "dft", "known_error": "In our tests HSE06 closed several narrow gaps, of up to 0.3 eV, and an optical one of 0.75 eV. A zero can also be false where the real crystal has a lower symmetry."}, "notes": ["The calculation keeps the crystal's symmetry, so it could miss a gap that needs orbitals or charges to order, or atoms to pair."], "caution": "The crystal's structure or ground state is in some doubt; see the notes after the results.", "values": {"band_gap_eV": 0.0}, "measured": ["Measured on Mo2N (phase not stated): band gap 0 eV (a metal, no gap)."], "structure": {"cell": {"a": 5.78, "b": 8.379, "c": 5.933}, "sites": [["Mo", "2e", 0.2501, 0, 0], ["Mo", "2e", 0.2824, 0, 0.4957], ["Mo", "2f", 0.2478, 0.5, 0.5422], ["Mo", "2f", 0.2504, 0.5, 0.9948], ["Mo", "2g", 0, 0.2512, 0.2156], ["Mo", "2g", 0, 0.2557, 0.7661], ["Mo", "2h", 0.5, 0.2428, 0.2228], ["Mo", "2h", 0.5, 0.2485, 0.7617], ["N", "1a", 0, 0, 0.2529], ["N", "1a", 0, 0, 0.743], ["N", "1b", 0, 0.5, 0.2541], ["N", "1d", 0.5, 0.5, 0.2581], ["N", "4i", 0.2519, 0.2518, 0.4967]], "relaxed_in": "r²SCAN", "starting_structure": "a calculated one from the Open Quantum Materials Database"}, "ground_state": {"method": "r²SCAN", "program": "dft", "energy_above_hull_meV_per_atom": 38, "band_gap_eV": 0.0, "magnetic_order": "none"}, "notes_on_the_results": {"notes": ["The remaining notes are on the crystal's structure and ground state.", "Another structure of this formula, one built by analogy with a form of Tc₂N, in space group P6_3/mmc, lies 19 meV per atom below the crystal."]}, "run_times": {"this_property": ["HSE06 single point with band energies (24 atoms, 64 k-points, bands at 6 k-points): 97 s on 16 vCPUs (AMD EPYC).", "HSE06 single point (24 atoms, 64 k-points): 58 s on 16 vCPUs (AMD EPYC).", "Together these used 41 vCPU-minutes."]}}